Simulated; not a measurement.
{"reaction": "[Hf(C₂O₄)₂(H₂O)₄] ⇌ [Hf(C₂O₄)₂(OH)(H₂O)₂]⁻ + H₂O + H⁺", "what": "Loss of a proton from Hf(IV) with 2 × oxalate, at a net charge of 0", "ligand": {"name": "oxalate", "as_a_neutral_molecule": "C₂H₂O₄", "SMILES_without_its_movable_protons,_and_with_its_donors_numbered": "[O-:1]C(=[O:2])C([O-:3])=[O:4]"}, "about": "An equilibrium in water at 25 °C and infinite dilution, of the sort that decides what wet etches, cleans and polishes dissolve and keep in solution. A complex here has one central atom, and is given in its lowest form found, with whatever number of bound waters that has. Ions and ligands are crossed to fill series, so many of these species would really precipitate, polymerise or react further, or form too slowly to be seen, and none of that is considered.", "series": ["Loss of a proton from M(IV) with 2 × oxalate, at a net charge of 0", "Loss of a proton from Hf(IV) with 2 × L, at a net charge of 0", "Loss of a proton from Hf(IV) with n × oxalate, at a net charge of 0", "Loss of a proton from Hf(IV) with 2 × oxalate, at a net charge of q"], "method": {"solvent": "There are two models of the water, both inside a continuum. The fuller one gives each solute 12 explicit outer waters, beyond any that are bound to its centre. The other has no outer waters. The continuum has no hydrogen bonds, and hydrates small or highly charged ions too weakly, so without outer waters a reaction that neutralises charge is often too favourable by many powers of ten.", "structures": "The learned potential OrbMol-v2, with a cheap continuum and corrections from DFT, searched the number of bound waters, the donors, the protons' places, the shape and the conformation. The lowest forms were then relaxed in B3LYP-D4 by PySCF, in C-PCM water with SMD's radii, with def2-SVP on H to F, def2-TZVP on heavier atoms (less the main groups' f functions), and diffuse functions on N, chalcogens and halogens. They were ranked by their free energy in ωB97M-V, the main method, less 8 kJ/mol for each bound water, which is our estimate of its gain from outer waters. The lowest was given outer waters, as were any close second and any likely form with one or two more bound waters, which may last only among outer ones. The lowest of those was then taken, by that method and the potential's vibrations, or by DFT's own where those were in doubt. It's used in every method. The model with no outer waters uses the form from which that cluster was begun, which needn't be its own lowest. Except under its clusters, a species is described below as it is with no outer waters.", "outer_waters": "The learned potential searched about 250 arrangements of the outer waters on that form, and B3LYP-D4 relaxed the whole of the likeliest cluster in which the solute keeps its protons and ligands. Its vibrations are from one-sided differences of DFT's forces, less the potential's estimate of their anharmonic error. A solute X has the chemical potential of X(H₂O)₁₂, less that of (H₂O)₁₂ at a twelfth of the liquid's concentration. One minimum so stands for the liquid's many arrangements. Bound waters may come off as it relaxes, which leaves more than 12 outer ones, and those further ones are subtracted at water's own chemical potential. The solute's conformation isn't searched again among the waters, so it may keep an inner hydrogen bond that they would really open. A free ligand, or an ion with only water's ligands, usually has the mean of two or three independent searches. Any CCSD(T) value with outer waters is ωB97M-V's, plus what CCSD(T) changes in the reaction without them, in which each proton is for this counted as H₃O⁺ less H₂O. There is none if a species has another form among the waters.", "free_energies": "All methods share the terms for nuclear motion: a rigid rotor with B3LYP-D4's unscaled harmonic vibrations, from differences of its forces, with Grimme's free-rotor entropy for modes under about 100 cm⁻¹. Small imaginary wavenumbers, which waters' nearly free turns often give, count as real. The terms include the spin's multiplicity and the symmetry number, which for a complex and its clusters is that of its donors on the nearest ideal polyhedron, halved if it's chiral and its ligand isn't. A linear complex has the whole molecule's, if that is larger. Other forms, conformers and orbital degeneracy aren't counted. Solutes are at 1 mol/L, and water is the pure liquid.", "stand_ins": "So it searched again, with a closed-shell element standing in for the centre, for the outer waters of [Hf(C₂O₄)₂(H₂O)₄], and for the forms and outer waters of [Hf(C₂O₄)₂(OH)(H₂O)₂]⁻. DFT relaxed both results with the real element, and the second was taken if it was clearly lower or a new form.", "energies": "Final energies are single points by PySCF, in the def2-TZVPD basis with density fitting, in SMD's continuum of water at 25 °C, with SMD18's radii for Br and I and at least 2 Å for each metal. Elements past Kr have def2's scalar-relativistic core potentials, and there is no other relativity, no spin–orbit coupling and no counterpoise correction. The second continuum is C-PCM, with 1.2 times the van der Waals radii (1.32 Å for H, and at least 2.4 Å for metals) and no surface tensions. The values in a vacuum are on the same structures. There most ions with two or more negative charges don't bind their last electrons, which only the basis holds in.", "water": "With outer waters, a water molecule's chemical potential is the step from (H₂O)₁₂ to (H₂O)₁₃, by the means of about 16 searches of each. Without them, it's that of one molecule in the continuum, at 55.34 mol/L.", "protons": "With outer waters, the proton's chemical potential is calculated, as the step from (H₂O)₁₂ to H⁺(H₂O)₁₂. Without them it isn't calculated: its hydration free energy is −1112.5 kJ/mol, which Tissandier and colleagues derived from measurements (as given by Kelly, Cramer and Truhlar, J. Phys. Chem. B 111, 408).", "properties": "Charges, spins and Wiberg's bond orders are of ωB97M-V's orbitals in SMD, in intrinsic atomic orbitals that are built on the free atoms' Hartree–Fock orbitals. The frontier levels are that calculation's too, where the lowest empty one is often a diffuse state, and the dipole is about the centre of mass.", "tests": "Of 464 species that were searched again with twice the starts, 13 came out over 14 kJ/mol lower with outer waters, which is 2.5 powers of ten in a constant, and 13 as much higher. The largest fall was 25 kJ/mol. Of 925 searches of outer waters on ions that had several, 1 ended over 25 kJ/mol above their middle one, or the lower of two. Such a stray is left out, but wouldn't be noticed in a complex with a ligand, which nearly always has only one. In 189 reactions with no outer waters, ωB97M-V/def2-QZVPPD was 2.9 kJ/mol from the main method on average (4.2% of their free energies' mean size). In 189 reactions with no outer waters, ωB97M-V by Psi4 was 0.9 kJ/mol from the main method on average (1.3% of their free energies' mean size).", "runs": "The runs below include those on rival forms, whose warnings needn't apply to the forms that are used."}, "results": [{"model": "with 12 outer waters", "equation": "[Hf(C₂O₄)₂(H₂O)₄] ⇌ [Hf(C₂O₄)₂(OH)(H₂O)₂]⁻ + H₂O + H⁺", "known_error": "Against 183 pKa values of complexes and oxoacids that were measured, or follow from measured constants, ωB97M-V's values with 12 outer waters were 1.6 powers of ten off on average (26% of their mean size), with a mean error of −0.3. The other methods' average misses were: PBE0-D3(BJ) 2.2, r²SCAN-D4 2.6, CCSD(T) 2.1 (on 81). Between like-charged cases that differ only in the ion or the ligand, the 1548 changes were off by 55% of their measured mean size, and 90% of the 1221 of a power of ten or more had the right sign. Within one oxidation state, the 563 changes were off by 80% of their measured mean size, and 85% of the 362 of a power of ten or more had the right sign. The check of ωB97M-V, whose marks were 2 powers of ten, 50% and 85%, was missed. For the 50 with this case's charges, the mean error was −1.0, with a standard deviation of 2.2. Too few have this ion or this ligand to give an error for those.", "scatter": "Independent searches of one solute's outer waters scatter by about 6 kJ/mol, which here is a standard deviation of about 1.4 in the value.", "pKa": {"ωB97M-V": 5.4, "PBE0-D3(BJ)": 2.4, "r²SCAN-D4": 3.7}, "agreement": "The 3 methods agree in sign, and span 3.0, or 56% of ωB97M-V's value. They share the structures and the model of the water, whose errors aren't in that spread."}, {"model": "with no outer waters", "equation": "[Hf(C₂O₄)₂(H₂O)₄] ⇌ [Hf(C₂O₄)₂(OH)(H₂O)₂]⁻ + H₂O + H⁺", "known_error": "Against 184 pKa values of complexes and oxoacids that were measured, or follow from measured constants, ωB97M-V's values with no outer waters were 3.7 powers of ten off on average (61% of their mean size), with a mean error of −1.6. The other methods' average misses were: PBE0-D3(BJ) 3.7, r²SCAN-D4 3.6, LC-ωPBE-D3(BJ) 3.8, CCSD(T) 4.3 (on 98). Between like-charged cases that differ only in the ion or the ligand, the 1583 changes were off by 91% of their measured mean size, and 87% of the 1256 of a power of ten or more had the right sign. Within one oxidation state, the 564 changes were off by 118% of their measured mean size, and 85% of the 363 of a power of ten or more had the right sign. The check of ωB97M-V, whose marks were 2 powers of ten, 50% and 85%, was missed. For the 51 with this case's charges, the mean error was −1.4, with a standard deviation of 3.9. Too few have this ion or this ligand to give an error for those.", "pKa": {"ωB97M-V": -3.2, "PBE0-D3(BJ)": -1.8, "r²SCAN-D4": -1.7, "LC-ωPBE-D3(BJ)": -1.5}, "agreement": "The 4 methods agree in sign, and span 1.7, or 53% of ωB97M-V's value. They share the structures and the model of the water, whose errors aren't in that spread.", "in_another_continuum": {"ωB97M-V in C-PCM": -7.1}}], "free_energy's_parts_kJ_per_mol": {"ωB97M-V energy in a vacuum": 1139.9, "ωB97M-V SMD solvation": 48.2, "the protons' cited hydration": -1112.5, "B3LYP-D4 nuclear motion, with spin and symmetry": -93.9, "total with no outer waters": -18.4, "ωB97M-V change to the model with outer waters": 49.2, "total with 12 outer waters": 30.8}, "species": [{"species": "[Hf(C₂O₄)₂(H₂O)₄]", "spin": "singlet", "coordination_number": 8, "shape": "square antiprismatic", "bonds_to_the_centre": [{"donor": "carboxyl O of C₂O₄", "B3LYP-D4_lengths_Å": [2.14, 2.15, 2.167, 2.173], "ωB97M-V_bond_orders": [0.53, 0.52, 0.49, 0.48]}, {"donor": "H₂O", "B3LYP-D4_lengths_Å": [2.279, 2.287, 2.288, 2.295], "ωB97M-V_bond_orders": [0.36, 0.36, 0.35, 0.35]}], "ωB97M-V_charges_e": {"Hf": 1.79, "C₂O₄, on average": -1.33, "H₂O, on average": 0.22}, "most_positive_proton": {"on": "O", "ωB97M-V_charge_e": 0.446, "B3LYP-D4_bond_length_Å": 0.972}, "ωB97M-V_levels_eV": {"highest filled": -10.092, "lowest empty": 0.465}, "ωB97M-V_dipole_D": 35.28, "ωB97M-V_SMD_solvation_energy_kJ_per_mol": -468.7, "B3LYP-D4_zero_point_energy_kJ_per_mol": 401.2, "symmetry_number": 1.0, "searched": {"relaxations by the learned potential": 308, "constitutions ranked by DFT": 32, "forms that DFT began to relax": 9}, "other_forms": [{"form": "[Hf(C₂O₄)₂(H₂O)₃]", "spin": "singlet", "shape": "capped trigonal prismatic", "donors": {"carboxyl O of C₂O₄": 4, "H₂O": 3}, "free_energy_above_it_with_no_outer_waters_kJ_per_mol": {"ωB97M-V": 8.0, "PBE0-D3(BJ)": 0.2, "r²SCAN-D4": 7.5, "LC-ωPBE-D3(BJ)": 2.1}}], "B3LYP-D4_harmonic_wavenumbers_cm⁻¹": "23 40 46 59 69 93 112 119 126 148 175 181 183 189 198 206 238 240 244 248 261 273 280 299 305 319 334 344 348 365 398 438 459 488 490 536 553 589 593 609 641 656 696 784 787 856 858 908 918 1287 1290 1393 1413 1567 1577 1581 1593 1704 1707 1719 1736 3732 3735 3736 3739 3808 3811 3816 3817", "B3LYP-D4_atoms_Å": "Hf 0.000 0.000 0.000; O -1.354 -1.693 -0.144; C -2.037 -2.083 0.877; O -2.846 -3.004 0.899; C -1.733 -1.242 2.153; O -0.847 -0.324 1.938; O -2.293 -1.462 3.218; O -1.831 1.016 -0.488; C -2.035 2.249 -0.162; O -3.053 2.893 -0.385; C -0.814 2.877 0.573; O 0.157 2.040 0.716; O -0.825 4.042 0.952; O -0.336 -0.293 -2.245; O 1.722 -0.090 1.515; O 1.298 -1.829 -0.447; O 1.721 0.960 -1.144; H -1.158 -0.755 -2.480; H 0.370 -0.715 -2.764; H 1.499 0.234 2.403; H 2.574 0.316 1.281; H 2.262 -1.741 -0.529; H 1.009 -2.436 -1.149; H 2.366 0.420 -1.630; H 2.217 1.675 -0.711", "its_clusters_with_outer_waters": [{"hydrogen_bonds_given_to_the_outer_waters": 8, "hydrogen_bonds_taken_from_them": 5, "ωB97M-V_charge_on_them_e": 0.42, "B3LYP-D4_bonds_to_the_centre_Å": {"carboxyl O of C₂O₄": [2.171, 2.171, 2.206, 2.21], "H₂O": [2.213, 2.218, 2.261, 2.287]}, "ωB97M-V_chemical_potential_less_that_with_no_outer_waters_kJ_per_mol": -58.4}], "the_first_cluster's_B3LYP-D4_atoms_Å": "Hf 0.000 0.000 0.000; O -1.233 -1.781 0.140; C -1.980 -2.031 1.150; O -2.722 -3.008 1.265; C -1.857 -0.950 2.260; O -1.083 0.008 1.922; O -2.453 -1.050 3.336; O -1.914 0.939 -0.583; C -2.237 2.098 -0.119; O -3.335 2.637 -0.217; C -1.044 2.804 0.589; O 0.013 2.085 0.602; O -1.145 3.936 1.065; O -0.350 -0.514 -2.124; O 1.512 -0.014 1.622; O 1.392 -1.779 -0.358; O 1.678 1.053 -1.089; H -1.139 -1.069 -2.392; H 0.355 -0.639 -2.805; H 1.353 0.572 2.414; H 2.479 0.073 1.392; H 2.220 -1.578 -0.848; H 0.980 -2.551 -0.842; H 2.405 0.474 -1.440; H 2.117 1.784 -0.573; O -1.323 1.049 4.862; H -1.759 0.300 4.394; H -1.304 0.791 5.796; O 3.011 2.902 0.355; H 2.483 3.340 1.076; H 3.476 3.613 -0.110; O 4.086 0.453 1.061; H 4.331 0.010 0.234; H 3.883 1.381 0.799; O 1.504 3.998 2.375; H 1.368 3.193 2.924; H 0.635 4.127 1.943; O 3.327 -0.818 -2.059; H 2.886 -0.835 -2.942; H 4.281 -0.756 -2.212; O -2.448 -1.963 -2.832; H -2.423 -2.228 -3.764; H -2.455 -2.807 -2.321; O -1.822 1.876 -3.449; H -1.823 1.350 -2.627; H -2.181 1.276 -4.120; O -2.316 -4.217 -1.226; H -2.810 -5.039 -1.367; H -2.540 -3.907 -0.316; O 1.552 -0.537 -4.073; H 1.378 -0.932 -4.941; H 1.394 0.438 -4.164; O 0.965 2.099 -3.683; H 1.204 1.902 -2.755; H -0.020 2.071 -3.676; O 0.418 -3.913 -1.656; H -0.546 -4.065 -1.511; H 0.505 -3.766 -2.610; O 1.123 1.574 3.755; H 0.244 1.385 4.179; H 1.782 1.418 4.448"}, {"species": "[Hf(C₂O₄)₂(OH)(H₂O)₂]⁻", "spin": "singlet", "coordination_number": 7, "shape": "pentagonal bipyramidal", "opposite_each_other": ["H₂O and OH"], "bonds_to_the_centre": [{"donor": "carboxyl O of C₂O₄", "B3LYP-D4_lengths_Å": [2.169, 2.17, 2.185, 2.191], "ωB97M-V_bond_orders": [0.48, 0.48, 0.47, 0.46]}, {"donor": "OH", "B3LYP-D4_lengths_Å": [1.966], "ωB97M-V_bond_orders": [0.95]}, {"donor": "H₂O", "B3LYP-D4_lengths_Å": [2.268, 2.297], "ωB97M-V_bond_orders": [0.36, 0.32]}], "ωB97M-V_charges_e": {"Hf": 1.74, "C₂O₄, on average": -1.37, "OH": -0.41, "H₂O, on average": 0.2}, "most_positive_proton": {"on": "O", "ωB97M-V_charge_e": 0.445, "B3LYP-D4_bond_length_Å": 0.971}, "ωB97M-V_levels_eV": {"highest filled": -9.947, "lowest empty": 0.703}, "ωB97M-V_dipole_D": 17.5, "ωB97M-V_SMD_solvation_energy_kJ_per_mol": -389.7, "B3LYP-D4_zero_point_energy_kJ_per_mol": 296.0, "symmetry_number": 1, "searched": {"relaxations by the learned potential": 616, "constitutions ranked by DFT": 64, "forms that DFT began to relax": 18}, "other_forms": [{"form": "[Hf(C₂O₄)₂(OH)(H₂O)₃]⁻", "spin": "singlet", "shape": "dodecahedral", "donors": {"carboxyl O of C₂O₄": 4, "H₂O": 3, "OH": 1}, "free_energy_above_it_with_no_outer_waters_kJ_per_mol": {"ωB97M-V": 22.8, "PBE0-D3(BJ)": 30.7, "r²SCAN-D4": 22.0, "LC-ωPBE-D3(BJ)": 29.8}}, {"form": "[Hf(C₂O₄)₂(OH)(H₂O)]⁻", "spin": "singlet", "shape": "octahedral", "donors": {"carboxyl O of C₂O₄": 4, "OH": 1, "H₂O": 1}, "free_energy_above_it_with_no_outer_waters_kJ_per_mol": {"ωB97M-V": 21.9, "PBE0-D3(BJ)": 14.3, "r²SCAN-D4": 20.8, "LC-ωPBE-D3(BJ)": 17.3}}], "B3LYP-D4_harmonic_wavenumbers_cm⁻¹": "23 38 53 75 79 95 101 110 117 150 160 166 177 189 192 204 222 230 246 266 268 279 298 336 345 347 349 490 490 526 536 543 566 595 596 602 783 786 857 858 907 918 1293 1297 1401 1416 1536 1568 1697 1699 1711 1722 3737 3743 3820 3820 3861", "B3LYP-D4_atoms_Å": "Hf 0.000 0.000 0.000; O -0.379 -0.071 -2.135; C -0.626 0.997 -2.814; O -0.878 1.048 -4.013; C -0.577 2.289 -1.943; O -0.318 2.044 -0.705; O -0.774 3.396 -2.434; O 0.721 -1.937 -0.659; C 1.318 -2.748 0.147; O 1.762 -3.854 -0.142; C 1.437 -2.182 1.595; O 0.927 -1.005 1.711; O 1.968 -2.832 2.490; O -1.845 -0.515 0.445; O 0.015 1.412 1.775; O 2.167 0.662 -0.375; H -2.395 -0.524 1.238; H 0.590 1.196 2.528; H 0.094 2.365 1.605; H 2.379 1.609 -0.416; H 2.886 0.238 0.122", "its_clusters_with_outer_waters": [{"hydrogen_bonds_given_to_the_outer_waters": 5, "hydrogen_bonds_taken_from_them": 8, "ωB97M-V_charge_on_them_e": -0.03, "B3LYP-D4_bonds_to_the_centre_Å": {"carboxyl O of C₂O₄": [2.165, 2.174, 2.205, 2.208], "OH": [2.015], "H₂O": [2.207, 2.25]}, "ωB97M-V_chemical_potential_less_that_with_no_outer_waters_kJ_per_mol": -25.4}], "the_first_cluster's_B3LYP-D4_atoms_Å": "Hf 0.000 0.000 0.000; O -1.047 0.355 -1.872; C -1.475 1.519 -2.203; O -2.140 1.789 -3.203; C -1.062 2.624 -1.194; O -0.434 2.155 -0.178; O -1.316 3.811 -1.399; O 0.217 -1.833 -1.212; C 0.874 -2.848 -0.767; O 1.098 -3.895 -1.370; C 1.392 -2.634 0.683; O 1.146 -1.456 1.120; O 1.960 -3.526 1.312; O -1.740 -0.533 0.865; O 0.564 0.885 1.991; O 1.984 0.649 -0.715; H -1.749 -0.845 1.786; H 1.455 0.678 2.387; H 0.319 1.828 2.216; H 2.150 1.604 -0.971; H 2.805 0.316 -0.244; O -2.817 -0.461 -4.675; H -2.605 0.362 -4.173; H -3.780 -0.449 -4.779; O 2.887 0.097 3.094; H 2.597 -0.767 3.492; H 3.293 0.607 3.811; O -0.265 3.385 2.314; H -1.192 3.245 2.633; H -0.347 3.325 1.341; O -0.695 -1.053 3.675; H -0.319 -0.274 3.214; H -1.121 -0.699 4.469; O -3.566 1.480 0.773; H -2.939 0.710 0.774; H -4.452 1.089 0.783; O 2.444 3.147 -1.461; H 3.377 3.399 -1.381; H 1.936 3.874 -1.021; O -2.870 2.873 3.019; H -2.933 2.259 3.767; H -3.174 2.350 2.233; O 4.071 -0.247 0.643; H 3.757 -0.118 1.571; H 4.866 0.300 0.561; O 0.911 5.165 -0.378; H 0.901 5.154 0.591; H 0.037 4.799 -0.641; O -0.054 -4.291 -3.926; H 0.439 -4.203 -3.083; H -0.822 -3.697 -3.770; O -1.996 -2.518 -2.988; H -2.283 -1.776 -3.570; H -1.313 -2.138 -2.402; O 1.860 -2.279 3.978; H 1.954 -2.792 3.149; H 0.933 -1.951 3.952"}], "run_times": ["a search by a learned potential (OrbMol-v2, with a cheap continuum), with single points and forces by B3LYP-D4 in C-PCM water in PySCF, 2 runs (30 to 31 atoms): 769 to 1,280 s each on 16 vCPUs (AMD EPYC, Intel Xeon).", "relaxation of the likeliest forms by B3LYP-D4 in C-PCM water, in PySCF, 3 runs (24 to 28 atoms): 892 to 1,987 s each on 16 vCPUs (AMD EPYC).", "a search by a learned potential (OrbMol-v2, with a cheap continuum), with single points by B3LYP-D4 in C-PCM water in PySCF (3 atoms): 18 s on 8 vCPUs (AMD EPYC).", "relaxation of the likeliest forms by B3LYP-D4 in C-PCM water, in PySCF (3 atoms): 17 s on 4 vCPUs (AMD EPYC).", "vibrations by B3LYP-D4 in C-PCM water, in PySCF (3 atoms): 5 s on 4 vCPUs (AMD EPYC).", "def2-TZVPD single points in PySCF, in four functionals in SMD water, and in ωB97M-V also in C-PCM and a vacuum, 2 runs (3 to 18 atoms): 11 to 1,095 s each on 4 vCPUs (AMD EPYC).", "def2-TZVPD single points in PySCF, in four functionals in SMD water, and in ωB97M-V also in C-PCM and a vacuum, 7 runs (21 to 25 atoms): 569 to 1,041 s each on 8 vCPUs (AMD EPYC).", "vibrations by B3LYP-D4 in C-PCM water, in PySCF, 5 runs (18 to 25 atoms): 562 to 1,627 s each on 16 vCPUs (AMD EPYC, Intel Xeon).", "a search of outer waters by a learned potential (OrbMol-v2, with a cheap continuum), 2 runs (57 to 61 atoms): 1,306 to 1,714 s each on 32 vCPUs (AMD EPYC).", "relaxation with outer waters by B3LYP-D4 in C-PCM water, in PySCF, 4 runs (57 to 61 atoms): 941 to 2,884 s each on 32 vCPUs (AMD EPYC).", "a search of outer waters by a learned potential (OrbMol-v2, with a cheap continuum), with a closed-shell stand-in for the centre, 2 runs (57 to 61 atoms): 1,462 to 2,332 s each on 32 vCPUs (AMD EPYC).", "vibrations with outer waters by B3LYP-D4 in C-PCM water, in PySCF, 7 runs (57 to 61 atoms): 3,303 to 6,667 s each on 32 vCPUs (AMD EPYC).", "def2-TZVPD single points in PySCF, in three functionals in SMD water, 2 runs (57 to 61 atoms): 1,332 to 1,414 s each on 32 vCPUs (AMD EPYC).", "a search by a learned potential (OrbMol-v2, with a cheap continuum and a closed-shell stand-in for the centre), with single points and forces by B3LYP-D4 in C-PCM water in PySCF (30 atoms): 923 s on 16 vCPUs (Intel Xeon).", "a search for forms with more bound waters by a learned potential (OrbMol-v2, with a cheap continuum), with single points by B3LYP-D4 in C-PCM water in PySCF (24 atoms): 128 s on 8 vCPUs (AMD EPYC)."]}